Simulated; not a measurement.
{"formula": "Mn6FeIr", "space_group": "P4/mmm", "property": "relaxed structure and formation energy", "method": {"name": "r²SCAN", "program": "dft", "known_error": "On magnetic metals in our tests, it missed measured formation enthalpies by 0.08 eV per atom and volumes by 2% on average. Its competing phases and elements may have used any of our builds. Put on one zero, their energies agreed within 0.13 meV per atom in nine of ten, but about one magnetic run in fifty ended in another state."}, "notes": ["A learned potential took the relaxation's first steps, and DFT finished it. No distortion of lower symmetry was looked for, except any that an order of spins or orbitals brings, so the crystal may be unstable against one.", "The values with spin–orbit coupling rest on a further run, with no atom moved and the spins started along c. All the others leave it out.", "The hull is built from a list of measured and predicted phases of these elements, in the same method. Most of those were relaxed by a learned potential and then loosely by DFT, which in a few left the potential's cell as it was.", "In our tests the cohesive energies of 22 transition metals missed by 0.4 eV per atom on average, and a compound carries its elements' errors in proportion.", "The states at the Fermi level are averaged over about 0.1 eV.", "A label such as Mn1 counts that element's sites, in the structure's order.", "The formation energy is relative to antiferromagnetic δ-Mn (lower in r²SCAN than its usual form), ferromagnetic bcc Fe and fcc Ir.", "Our list of phases has no other structure of this formula, so none was compared.", "r²SCAN puts the magnetic metals Cr, Fe and Co too low in energy beside many of their compounds, so one that has been made can seem unstable, most of all where that element is among its competing phases. In our tests, the formation energies of CoSb, Co₂P, Zr₂Co, HfCo₂, FeGe, FeSi and Cr₃Si lay about 0.1 to 0.2 eV per atom above measured ones, but those of Pt's alloys with Cr or Fe (CrPt₃, FePt, FePt₃ and Fe₃Pt) lay about as far below.", "A non-collinear magnetic order, of which none was calculated, may be lower.", "r²SCAN can give a metal moments that are too large, or that the real one lacks, and can choose the wrong order.", "r²SCAN's large moments on Mn made several metals' volumes over 5% too large in our tests."], "caution": "Some of these results are doubtful; see the notes after them.", "values": {"formation_energy_eV_per_atom": -0.158, "energy_above_hull_meV_per_atom": 23, "cohesive_energy_eV_per_atom": 4.05, "band_gap_eV": 0.0, "states_at_fermi_level_per_eV_per_atom": 0.41, "unenhanced_sommerfeld_coefficient_mJ_per_K2_per_mol_of_atoms": 0.97, "density_g_per_cm3": 8.79, "volume_Å3_per_atom": 13.64, "magnetic_order": "ferrimagnetic", "kind_of_order_is_decided_in_this_method": true, "net_moment_μB_per_formula_unit": 8.88, "formation_energy_with_spin_orbit_eV_per_atom": -0.156, "band_gap_with_spin_orbit_eV": 0.0, "states_at_fermi_level_with_spin_orbit_per_eV_per_atom": 0.42, "dimensions_of_bonding": 3, "is_polar": false, "nearest_neighbours_Å": {"Mn–Fe": 2.66, "Mn–Ir": 2.66, "Mn–Mn": 2.66}, "neighbours": {"Mn1": "2 Fe at 2.66 Å, 2 Ir at 2.66 Å and 8 Mn at 2.69 Å [cuboctahedron]", "Mn2": "8 Mn (4 at 2.66 and 4 at 2.69 Å), 2 Ir at 2.69 Å and 2 Fe at 2.70 Å [cuboctahedron]", "Fe": "12 Mn (4 at 2.66 and 8 at 2.70 Å) [cuboctahedron]", "Ir": "12 Mn (4 at 2.66 and 8 at 2.69 Å) [cuboctahedron]"}, "shortest_distances_of_other_pairs_Å": {"Fe–Ir": 3.76, "Fe–Fe": 3.86, "Ir–Ir": 3.86}, "lowest_mixture_of_other_formulas": [{"formula": "Mn3Ir", "space_group": "Pm-3m", "share_of_atoms": 0.5, "formation_energy_eV_per_atom": -0.363, "structure_is_by_analogy": true}, {"formula": "Mn", "share_of_atoms": 0.375}, {"formula": "Fe", "share_of_atoms": 0.125}], "energy_above_that_mixture_meV_per_atom": 23}, "structure": {"cell": {"a": 5.316, "c": 3.861}, "sites": [["Mn", "2e", 0, 0.5, 0.5], ["Mn", "4j", 0.2502, 0.2502, 0], ["Fe", "1b", 0, 0, 0.5], ["Ir", "1d", 0.5, 0.5, 0.5]], "relaxed_in": "r²SCAN", "before_relaxation": {"source": "a calculated one from the Alexandria database", "space_group": "P4/mmm", "cell": {"a": 5.122, "c": 3.623}, "sites": [["Mn", "2e", 0, 0.5, 0.5], ["Mn", "4j", 0.2421, 0.2421, 0], ["Fe", "1b", 0, 0, 0.5], ["Ir", "1d", 0.5, 0.5, 0.5]]}}, "notes_on_the_results": {"notes": ["In its magnetic order, a distortion strains the crystal by up to 2.6% and shifts atoms by up to 0.03 Å, which is averaged out in the structure that is given."]}, "run_times": {"relaxation_and_ground_state": ["The learned potential PET-OMat, first guess at the structure, which DFT may not use (8 atoms): 12 s on 4 vCPUs (AMD EPYC).", "r²SCAN single point, 30 runs (spin-polarised): from 10 s (8 atoms, 384 k-points, light settings) to 33 s (16 atoms, 192 k-points, light settings) on 4 vCPUs (AMD EPYC), summing to 9.8 min.", "r²SCAN single point, 13 runs (spin-polarised): from 9 s (8 atoms, 360 k-points, light settings) to 48 s (16 atoms, 192 k-points, light settings) on 16 vCPUs (AMD EPYC), summing to 4.5 min.", "r²SCAN relaxation, 11 runs (spin-polarised): from 9 s (8 atoms, 300 k-points, 6 steps) to 33 s (16 atoms, 150 k-points, 7 steps) on 16 vCPUs (AMD EPYC), summing to 3.1 min.", "r²SCAN single point, 3 runs (8 atoms, spin-polarised, light settings): from 45 s to 1.9 min (both of those: 360 k-points) on 4 vCPUs (AMD EPYC), summing to 3.7 min.", "r²SCAN single point with band energies (8 atoms, 784 k-points, bands at 329 k-points, spin-polarised): 21 s on 16 vCPUs (AMD EPYC).", "r²SCAN single point with density of states (8 atoms, 216 k-points, 1,728-point k-mesh for the density of states, spin-polarised): 14 s on 16 vCPUs (AMD EPYC).", "r²SCAN+SOC single point with density of states (8 atoms, 216 k-points, 1,728-point k-mesh for the density of states): 38 s on 16 vCPUs (AMD EPYC).", "Together these used 3.3 vCPU-hours."]}}